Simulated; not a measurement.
{"formula": "IrSn", "space_group": "P6_3/mmc", "property": "barrier to an atom's migration", "of": {"atom": "Ir", "mechanism": "interstitial", "path": "the easiest that leads in all three directions"}, "method": {"name": "r²SCAN in a supercell, on paths from nudged elastic bands in the learned potential PET-MAD", "program": "The DFT code, with UPET 0.3.1 and ASE 3.30 for the paths"}, "notes": ["The barrier is the least energy, above the lowest form of one isolated interstitial, at which the hops that were found join into one network in three directions. The energy to make the interstitial, its binding to other defects, and zero-point motion are left out.", "The supercell has 48 atoms and repeats every 9.8 Å, with the crystal's lattice held. The interstitial is neutral, since the crystal is a metal.", "The potential's own values, the hops' lengths and the size corrections come from structures that the learned potential PET-MAD relaxed and DFT didn't. The potential was trained on r²SCAN.", "Each energy has its own size correction, for the strain between the defect and its periodic copies, which the potential finds in a cell of 288 atoms.", "Fixed settings of the search for hops, unless a run says otherwise: BFGS relaxes the defect's forms to 0.015 eV/Å or for 150 steps, whichever comes first. A band starts with 5 to 9 images between its ends, and has springs of 1 eV/Å² and the improved tangent. FIRE moves it to 0.3 eV/Å or for 25 steps, and then, with its top image climbing and looser limits for the others, to 0.04 eV/Å or for 80 steps. A band that passes a resting place is split there. A top image that hasn't settled is then moved on its own, by BFGS. A hop is given up if its ends relax to other places, if over 0.12 eV/Å is left on its top image, or if an atom jumps over 2.2 Å between images. In a larger cell BFGS relaxes each form and saddle to 0.01 eV/Å or for 110 steps, with a saddle kept from moving along its band. Any band still running 120 minutes into the search is stopped, and so is any relaxation at 180 minutes.", "Fixed settings of DFT's correction of a hop: it takes up to 10 quasi-Newton steps, which start from the potential's force constants and move no atom over 0.2 Å. They end once the next is predicted to change the energy by under 0.02 eV, or 0.06 after the last that is allowed, and that change is added. A saddle whose first forces reach 0.15 eV/Å (rms) is also tested by a step off it.", "The values leave out spin–orbit coupling."], "caution": "Some of these results are doubtful; see the notes after them.", "values": {"barrier_in_all_three_directions_eV": 2.47, "hops_calculated_in_DFT": [{"between": "two like interstitial sites", "atoms_move_by_Å": [2.59, 2.59], "saddle_above_the_lowest_form_eV": 2.47}, {"between": "two like interstitial sites", "atoms_move_by_Å": [2.6, 2.59], "saddle_above_the_lowest_form_eV": 2.59}], "neighbours_of_the_atom_that_moves_farthest": {"at_the_limiting_saddle": "1 Ir at 2.36 Å and 3 Sn at 2.48 to 2.56 Å", "nearest_other_atom_there": "Ir at 2.80 Å"}, "size_correction_in_the_barrier_eV": -0.4, "by_the_learned_potential_alone": {"barrier_in_all_three_directions_eV": 2.12, "energies_along_the_limiting_hop_without_size_correction_eV": [0.0, 0.47, 1.79, 2.52, 1.84, 0.52, 0.01], "limiting_hop_bows_by_Å": 0.2}}, "structure": {"cell": {"a": 3.989, "c": 5.634}, "sites": [["Ir", "2a", 0, 0, 0], ["Sn", "2c", "1/3", "2/3", 0.25]], "relaxed_in": "r²SCAN", "starting_structure": "a measured one from the Crystallography Open Database"}, "ground_state": {"method": "r²SCAN", "program": "dft", "energy_above_hull_meV_per_atom": 0, "magnetic_order": "none"}, "notes_on_the_results": {"notes": ["As the potential relaxes it, without DFT, the interstitial is at (0.67, 0.33, 0.21), with 4 Sn at 2.58 to 2.64 Å and 6 Ir at 2.70 to 2.75 Å.", "As the potential relaxes it, the interstitial has equivalent places 0.4 Å apart, which the search counts as one. No saddle was sought for the step between them, so if the path needs that step, the barrier may be higher.", "On the potential's interstitial and saddle, r²SCAN found forces of 0.13 eV/Å (rms). Relaxing them in r²SCAN moved atoms by up to 0.20 Å. That took 1 step for the interstitial and 1 step for the saddle.", "The easiest path, which crosses the crystal in the ab plane, takes 2.39 eV, by a calculation that rests partly on structures which only the potential relaxed.", "In the supercell the potential has 2.11 eV for the saddle that limits its own easiest path, and on the same structures, with no atom moved, a second potential, PET-OMat, has 2.25 eV.", "The search follows a limited number of forms and hops, and can miss a lower path. Of 5 candidate hops, all were followed to a saddle, and 1 of those proved to be several hops in a row."]}, "run_times": {"this_property": ["The learned potential PET-MAD, relaxations and nudged elastic bands for an interstitial's hops (49 atoms, at least 5 paths, minima and saddles relaxed again with 289 atoms): 16 min on 16 vCPUs (AMD EPYC).", "The learned potential PET-MAD, finite-difference Hessian to precondition DFT's steps, 3 runs (49 atoms): 32 to 49 s each on 4 vCPUs (AMD EPYC), summing to 2.1 min.", "r²SCAN single point, 6 runs (49 atoms, 54 k-points): 79 s to 5.5 min each on 16 vCPUs, summing to 18 min.", "Together these used 9.2 vCPU-hours."]}}